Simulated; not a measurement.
{"film": "amorphous SrTiO₃", "guest": "Fe", "charge": "+2", "method": "Plane-wave PAW DFT in our DFT code, at Γ, in fixed periodic cells with one added atom of the guest. Many starts were proposed by a learned potential, and r²SCAN found every structure here, with a cutoff of 330 eV, coarse grids and a held total spin. Energies are single points at those structures, with a free spin and the program's search for lower electronic states, in r²SCAN, r²SCAN+rVV10 and PBEsol at 570 eV, and in HSE06 and DD-PBE0 at 510 eV. (The cutoffs are smooth, and the program's warnings quote their upper ends, 10% higher.) Another method may prefer another site, spin or path than r²SCAN's. DD-PBE0 is PBE0 with 1/ε∞ of exact exchange, here 0.26. A full shell with a wide gap was tested for a magnetic state only in r²SCAN. There is no spin–orbit coupling, and no thermal or zero-point term. A cell's highest filled and lowest empty Kohn–Sham levels are given where they lie at the guest, shifted for its images, which can put them outside the gap.", "cells": "The film is modelled by 6 periodic cells, with no surface, which were chosen from 8 for a low energy and a wide gap. First the learned potential PET-MAD-S 1.6 quenched them from the melt at a median rate of about 60 K/ps, with springs to keep hot anions from pairing. r²SCAN, in an earlier build of our DFT code, then aged each by keeping whichever of over 100 local disturbances lowered it, and r²SCAN+rVV10 relaxed it to zero stress. This record uses 2 of them.", "check_against_measurements": "This film and charge haven't been checked. In the method's main check, which it missed, singly charged ions' barriers in SiO₂ and As₂Se₃ were about a quarter too low. Six looser comparisons were from 56% too low to 31% too high, and four disputed or doubtful measurements were missed by factors of 2 to 9.", "known_errors": "Cells' barriers scatter by a median 21% of their mean. A missed chain leaves a barrier too high, and a missed site too low. Searched twice as hard from another seed, 11 barriers under 2.8 eV moved by a mean of 7% (37% at worst). Higher ones are usually too high: 11 moved by a mean of 12% (39% at worst), mostly downwards. The RPA, at r²SCAN's structures, differed from 113 full shells' barriers by a mean of 4%, and VASP's r²SCAN from 14 barriers by 1%. In cells four times as large, 9 barriers at charge +1 moved by a mean of 1.4%, and 3 other saddles weren't found again. Real films have rarer and deeper traps, and other defects, than a few small cells do.", "film_alone": {"atoms_in_a_cell": {"O": 63, "Sr": 21, "Ti": 21}, "density_g_per_cm3": 4.22, "r²SCAN_permittivity_at_Γ_as_a_median_of_three_cells": {"static": 15.32, "optical": 3.8}, "gap_at_Γ_eV": {"r²SCAN": 3.57, "r²SCAN+rVV10": 3.56, "PBEsol": 3.17, "HSE06": 4.8, "DD-PBE0": 5.67}}, "definitions": "A cell's barrier is the highest top on the lowest chain of hops found that takes the guest from its lowest site to a site at least 10 Å away, and counts from the lowest site. The search, in r²SCAN, pulled the guest from the low sites in many directions, ran elastic bands between some of them, converged the saddles that mattered, and relaxed to both sides of each. The other methods were run only at the first site and r²SCAN's one or two highest tops, so they can miss their own highest. It's that atom's own barrier, with no field and no other defect. The charge is the whole cell's, and the barrier has no correction for its images. The film's strain energy is that of its atoms as they stand, with the guest taken away, over the untouched film. Its lasting change compares the last site with the first, each emptied and relaxed. Two of the film's atoms count as bonded up to 0.33 Å over their covalent radii's sum, unless both are Si, Ge, B or P and they share two or more N, O or C neighbours. A bond is listed as broken or made only if their distance also changes by over 0.5 Å, and a metal's contacts with metals, Si or Ge aren't listed.", "this_charge's_mean_energy_over_the_stablest_at_mid-gap_eV": {"r²SCAN": 0.0, "HSE06": 0.0}, "mean_barrier_eV": {"r²SCAN": 2.03, "r²SCAN+rVV10": 2.04, "PBEsol": 1.67, "HSE06": 2.03, "DD-PBE0": 2.04}, "methods_spread_percent_of_r²SCAN's": 18, "methods_agree_on_the_cells'_order": true, "rates": {"about": "log₁₀ of the rate a second of such a move, from each method's mean barrier, with an assumed prefactor of 10¹³ a second, no field, and the film and the charge unchanged. An error of 0.2 eV is 1.5 powers of ten at 400 °C.", "100 °C": {"r²SCAN": -14.4, "r²SCAN+rVV10": -14.6, "PBEsol": -9.6, "HSE06": -14.4, "DD-PBE0": -14.6, "r²SCAN's_slowest_and_fastest_cells": [-17.9, -10.9]}, "400 °C": {"r²SCAN": -2.2, "r²SCAN+rVV10": -2.3, "PBEsol": 0.5, "HSE06": -2.2, "DD-PBE0": -2.3, "r²SCAN's_slowest_and_fastest_cells": [-4.1, -0.3]}}, "by_cell": {"cell 1": {"search": "7 paths that a learned potential proposed, 192 pulls and 14 bands met 116 sites and 28 converged saddles, in 9,914 force calls, of which the last 3,942 gained little or nothing.", "barrier_eV": {"r²SCAN": 2.29, "r²SCAN+rVV10": 2.3, "PBEsol": 1.68, "HSE06": 2.33, "DD-PBE0": 2.34}, "r²SCAN": {"lowest_site": {"film's_bonds_changed": {"broken": {"Sr–O": 9}, "made": {"Sr–O": 6}}, "neighbours_Å": "O 1.99, O 2.00, O 2.00, O 2.05", "guest's_Bader_charge_e": 1.34, "cell's_moment_μB": 4.0, "guest's_Hirshfeld_moment_μB": 3.56, "highest_filled_level": {"over_the_film's_valence_edge_eV": 1.36, "share_on_the_guest": 0.87}, "film's_strain_energy_eV": 4.03, "atoms_within_3.6_Å_of_the_guest_xyz": "O -1.74 0.46 -0.85; O 1.81 -0.77 0.34; O -0.09 0.74 1.86; O 0.11 -0.91 -1.84; Ti -1.40 0.14 -2.72; Ti 1.97 -2.50 -0.33; Ti -0.74 -0.46 3.11; O 0.43 -3.25 0.22; O -1.66 -1.73 2.27; Sr -1.61 -2.71 -1.08; Ti 1.60 -0.41 -3.10"}, "highest_top": {"distance_from_the_lowest_site_Å": 10.1, "film's_bonds_changed_since_then": {"broken": {"Sr–O": 9}, "made": {"Sr–O": 7}}, "neighbours_Å": "O 1.91, O 1.98, O 2.02, O 2.25, O 2.25, Ti 2.65", "guest's_Bader_charge_e": 1.32, "cell's_moment_μB": 4.0, "guest's_Hirshfeld_moment_μB": 3.45, "highest_filled_level": {"over_the_film's_valence_edge_eV": 1.02, "share_on_the_guest": 0.71}, "lowest_empty_level": {"over_the_film's_valence_edge_eV": 2.58, "share_on_the_guest": 0.6}, "film's_strain_energy_eV": 4.09, "atoms_within_3.6_Å_of_the_guest_xyz": "O -0.56 1.73 -0.56; O -1.14 -1.49 -0.61; O 0.18 0.09 2.01; O 1.97 1.04 -0.33; O 1.78 -1.29 0.48; Ti 1.94 0.65 1.56; Ti 2.18 -0.79 -1.29; Sr -2.38 0.42 -1.56; O 0.98 -0.47 -2.68; Sr 0.05 -2.68 1.64; Sr -0.79 2.45 2.03; Ti 1.28 2.69 -1.39"}, "hops": [{"top_eV": 1.57, "top_is": "the highest point of a pull or a band, as no saddle converged", "neighbours_at_the_top_Å": "O 1.85, O 1.96, O 2.09, O 2.11", "next_site_eV": 0.13, "neighbours_there_Å": "O 1.88, O 1.89, O 1.91", "guest_moves_Å": 0.3, "film's_largest_move_Å": 1.2}, {"top_eV": 1.92, "neighbours_at_the_top_Å": "O 1.95, O 1.96, O 2.05, O 2.26, Sr 2.87", "next_site_eV": 1.08, "neighbours_there_Å": "O 1.90, O 1.96, O 1.96, O 2.14, Sr 2.86", "guest_moves_Å": 5.3, "film's_largest_move_Å": 2.5, "lesser_sites_passed": 6}, {"top_eV": 1.97, "neighbours_at_the_top_Å": "O 1.85, O 1.90, O 2.09, O 2.50", "next_site_eV": 0.96, "neighbours_there_Å": "O 1.91, O 1.97, O 2.08, O 2.09", "guest_moves_Å": 3.8, "film's_largest_move_Å": 1.7, "lesser_sites_passed": 2}, {"top_eV": 2.0, "neighbours_at_the_top_Å": "O 1.87, O 1.95, O 2.07", "next_site_eV": 0.65, "neighbours_there_Å": "O 1.85, O 1.86, O 1.89, Sr 3.47", "guest_moves_Å": 2.4, "film's_largest_move_Å": 1.6, "lesser_sites_passed": 1}, {"top_eV": 1.51, "neighbours_at_the_top_Å": "O 1.95, O 2.03, O 2.04, O 2.13", "next_site_eV": 0.76, "neighbours_there_Å": "O 1.92, O 1.97, O 2.05, O 2.17", "guest_moves_Å": 3.0, "film's_largest_move_Å": 2.3, "lesser_sites_passed": 3}, {"top_eV": 2.29, "neighbours_at_the_top_Å": "O 1.91, O 1.98, O 2.02, O 2.25, O 2.25, Ti 2.65", "next_site_eV": 0.56, "neighbours_there_Å": "O 1.87, O 1.88, O 1.94, Ti 3.29", "guest_moves_Å": 2.6, "film's_largest_move_Å": 3.9, "lesser_sites_passed": 1}], "film's_bonds_changed_at_the_end": {"broken": {"Sr–O": 5}, "made": {"Sr–O": 7}}, "lasting_change_in_the_film_eV": 0.0}}, "cell 2": {"search": "304 pulls and 12 bands met 93 sites and 24 converged saddles, in 9,244 force calls, of which the last 3,998 gained little or nothing.", "barrier_eV": {"r²SCAN": 1.77, "r²SCAN+rVV10": 1.77, "PBEsol": 1.66, "HSE06": 1.73, "DD-PBE0": 1.73}, "r²SCAN": {"lowest_site": {"film's_bonds_changed": "none", "neighbours_Å": "O 1.95, O 1.97, O 1.99, O 2.11, O 2.23", "guest's_Bader_charge_e": 1.4, "cell's_moment_μB": 4.0, "guest's_Hirshfeld_moment_μB": 3.52, "highest_filled_level": {"over_the_film's_valence_edge_eV": 1.66, "share_on_the_guest": 0.72}, "lowest_empty_level": {"over_the_film's_valence_edge_eV": 2.67, "share_on_the_guest": 0.48}, "film's_strain_energy_eV": 2.29, "atoms_within_3.6_Å_of_the_guest_xyz": "O 1.40 -0.44 1.29; O 0.35 -1.52 -1.19; O -1.43 -1.02 0.94; O 0.50 1.24 -1.63; O -0.70 1.32 1.66; Ti -0.05 -0.73 2.57; Ti 0.91 -0.41 -2.55; Ti -2.46 0.51 1.66; Sr -0.56 3.16 0.02; O -3.03 1.36 0.08; Sr 3.50 -0.09 -0.16"}, "highest_top": {"distance_from_the_lowest_site_Å": 6.7, "film's_bonds_changed_since_then": {"broken": {"Sr–O": 2}, "made": {"Sr–O": 1}}, "neighbours_Å": "O 1.84, O 1.86, O 2.04, Sr 2.86", "guest's_Bader_charge_e": 1.29, "cell's_moment_μB": 4.0, "guest's_Hirshfeld_moment_μB": 3.46, "highest_filled_level": {"over_the_film's_valence_edge_eV": 0.77, "share_on_the_guest": 0.82}, "lowest_empty_level": {"over_the_film's_valence_edge_eV": 2.44, "share_on_the_guest": 0.72}, "film's_strain_energy_eV": 2.88, "atoms_within_3.6_Å_of_the_guest_xyz": "O -0.73 1.09 -1.29; O -0.29 -0.70 1.70; O 0.68 -1.81 -0.65; O 1.94 1.88 -0.41; Sr 2.24 -0.09 -1.77; Sr -2.57 0.11 1.33; O -2.29 -1.88 -0.17; Ti -0.79 -2.88 -0.12; O -1.99 2.57 0.83; Ti -2.01 2.56 -1.02; Ti 0.06 -0.12 3.46; O 1.89 -0.12 2.95; Ti -1.02 0.92 -3.24; Sr 2.28 -2.46 1.30"}, "hops": [{"top_eV": 0.96, "neighbours_at_the_top_Å": "O 1.83, O 1.87, O 2.20, O 2.28", "next_site_eV": 0.5, "neighbours_there_Å": "O 1.88, O 1.98, O 2.01, O 2.04, Sr 2.90", "guest_moves_Å": 2.7, "film's_largest_move_Å": 0.8}, {"top_eV": 0.78, "top_is": "the highest point of a pull or a band, as no saddle converged", "neighbours_at_the_top_Å": "O 1.81, O 1.87, O 1.94, Sr 2.90", "next_site_eV": 0.51, "neighbours_there_Å": "O 1.88, O 1.98, O 1.99, O 2.08, Sr 2.90", "guest_moves_Å": 0.1, "film's_largest_move_Å": 0.4}, {"top_eV": 1.25, "neighbours_at_the_top_Å": "O 1.88, O 1.90, O 2.06, O 2.07, Ti 2.52, Sr 2.96", "next_site_eV": 1.03, "neighbours_there_Å": "O 1.86, O 1.89, O 2.05, O 2.07, Ti 2.53", "guest_moves_Å": 2.0, "film's_largest_move_Å": 1.0}, {"top_eV": 1.62, "neighbours_at_the_top_Å": "O 1.89, O 1.92, O 2.01, O 2.20, Ti 2.56", "next_site_eV": 1.37, "neighbours_there_Å": "O 1.90, O 1.93, O 1.97, O 2.08, Sr 2.86", "guest_moves_Å": 0.7, "film's_largest_move_Å": 1.8}, {"top_eV": 1.77, "neighbours_at_the_top_Å": "O 1.84, O 1.86, O 2.04, Sr 2.86", "next_site_eV": 0.79, "neighbours_there_Å": "O 1.89, O 1.90, O 1.93, O 2.08", "guest_moves_Å": 3.4, "film's_largest_move_Å": 1.9, "lesser_sites_passed": 2}, {"top_eV": 1.28, "neighbours_at_the_top_Å": "O 1.80, O 1.81, O 2.46", "next_site_eV": 0.24, "neighbours_there_Å": "O 1.94, O 2.06, O 2.06, O 2.13, O 2.30", "guest_moves_Å": 2.2, "film's_largest_move_Å": 0.8, "lesser_sites_passed": 2}], "film's_bonds_changed_at_the_end": {"made": {"Ti–O": 1}}, "lasting_change_in_the_film_eV": 0.0}}}, "doubts": ["Some of these results are doubtful; see the notes after them."], "notes_on_the_results": {"doubts": ["In cell 1 the guest leaves the film damaged, so a lower way probably exists, which may be a collective one."]}, "run_times": ["further relaxations at one charge, in r²SCAN at the searches' cutoff, in our DFT code, 2 runs (106 atoms): 159 to 175 s each on one H100.", "a stretch of the search for hops, in r²SCAN at the searches' cutoff, in our DFT code, 3 runs (106 atoms): 1,133 to 2,613 s each on one H100.", "searches for saddles and their ends with a learned potential, and not DFT, 2 runs (106 atoms): 487 to 691 s each on one shared H100.", "saddles from proposed paths, in r²SCAN at the searches' cutoff, in our DFT code (106 atoms): 352 s on one H100.", "bands that could complete a lower chain, in r²SCAN at the searches' cutoff, in our DFT code, 2 runs (106 atoms): 100 to 106 s each on one H100.", "single points in r²SCAN, with the search for lower states, in our DFT code, 8 runs (105 to 106 atoms): 126 to 1,556 s each on 8 vCPUs (AMD EPYC 9755).", "single points in r²SCAN, then r²SCAN+rVV10, then PBEsol, with the search for lower states, in our DFT code, 5 runs (106 atoms): 437 to 651 s each on 8 vCPUs (AMD EPYC 9755).", "single points in HSE06, then DD-PBE0, with the search for lower states, in our DFT code, 5 runs (106 atoms): 31 to 57 s each on one H100.", "relaxations of the film with the guest taken out, in r²SCAN at the searches' cutoff, in our DFT code, 2 runs (105 atoms): 506 to 581 s each on 4 vCPUs (AMD EPYC 9755)."]}